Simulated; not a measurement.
{"formula": "La2RhSn2", "space_group": "C2/m", "property": "relaxed structure and formation energy", "method": {"name": "r²SCAN", "program": "dft", "known_error": "On alloys and other crystals with few anions or none in our tests, it missed measured formation enthalpies by 0.05 eV per atom and volumes by 1.5% on average. Its competing phases and elements may have used any of our builds. Put on one zero, their energies agreed within 0.13 meV per atom in nine of ten, but about one magnetic run in fifty ended in another state."}, "notes": ["A learned potential took the relaxation's first steps, and DFT finished it. No distortion of lower symmetry was looked for, except any that an order of spins or orbitals brings, so the crystal may be unstable against one.", "The values with spin–orbit coupling rest on a further run, with no atom moved. All the others leave it out.", "The hull is built from a list of measured and predicted phases of these elements, in the same method. Most of those were relaxed by a learned potential and then loosely by DFT, which in a few left the potential's cell as it was.", "In our tests the cohesive energies of 22 transition metals missed by 0.4 eV per atom on average, and a compound carries its elements' errors in proportion.", "The states at the Fermi level are averaged over about 0.1 eV.", "A label such as La1 counts that element's sites, in the structure's order.", "The formation energy is relative to double hcp La, fcc Rh and grey Sn.", "Our list of phases has no other structure of this formula, so none was compared.", "r²SCAN puts grey tin, the reference for Sn, about 0.1 eV per atom too far below white tin, the metal (against the real difference in Mehl et al., arXiv:2010.07168). So a metal's formation energy can be about 0.1 eV too high for each Sn atom, as our fit to measured intermetallics also finds, with a wide scatter. That changes its energy above the hull only where elemental Sn is a competing phase."], "structure": {"cell": {"a": 12.022, "b": 4.274, "c": 12.526, "beta": 118.37}, "sites": [["La", "4i", 0.0727, 0, 0.3556], ["La", "4i", 0.2029, 0, 0.1174], ["Rh", "4i", 0.2764, 0, 0.7065], ["Sn", "4i", 0.3723, 0, 0.4084], ["Sn", "4i", 0.4825, 0, 0.1116]], "relaxed_in": "r²SCAN", "before_relaxation": {"source": "a calculated one from the Alexandria database", "space_group": "C2/m", "cell": {"a": 12.101, "b": 4.209, "c": 12.602, "beta": 117.88}, "sites": [["La", "4i", 0.0748, 0, 0.3565], ["La", "4i", 0.2034, 0, 0.1176], ["Rh", "4i", 0.2803, 0, 0.7076], ["Sn", "4i", 0.3738, 0, 0.4069], ["Sn", "4i", 0.479, 0, 0.111]]}}, "values": {"formation_energy_eV_per_atom": -0.884, "energy_above_hull_meV_per_atom": 46, "cohesive_energy_eV_per_atom": 4.85, "band_gap_eV": 0.0, "states_at_fermi_level_per_eV_per_atom": 0.44, "unenhanced_sommerfeld_coefficient_mJ_per_K2_per_mol_of_atoms": 1.04, "density_g_per_cm3": 7.25, "volume_Å3_per_atom": 28.31, "magnetic_order": "none", "formation_energy_with_spin_orbit_eV_per_atom": -0.886, "band_gap_with_spin_orbit_eV": 0.0, "states_at_fermi_level_with_spin_orbit_per_eV_per_atom": 0.44, "dimensions_of_bonding": 3, "is_polar": false, "nearest_neighbours_Å": {"Rh–Sn": 2.7, "La–Rh": 3.0}, "neighbours": {"La1": "4 Rh (2 at 3.13, 1 at 3.88 and 1 at 3.89 Å), 7 Sn (1 at 3.34, 4 at 3.45 and 2 at 3.51 Å) and 1 La at 3.97 Å", "La2": "2 Rh at 3.00 Å, 6 Sn at 3.22 to 3.42 Å and 1 La at 3.97 Å", "Rh": "3 Sn (1 at 2.70 and 2 at 2.72 Å) and 6 La (4 at 3.00 to 3.13 and 2 at 3.88 to 3.89 Å)", "Sn1": "2 Rh at 2.72 Å, 1 Sn at 2.83 Å and 6 La at 3.22 to 3.51 Å", "Sn2": "1 Rh at 2.70 Å, 1 Sn at 3.02 Å and 7 La at 3.38 to 3.45 Å"}, "lowest_mixture_of_other_formulas": [{"formula": "LaRhSn", "space_group": "P-62m", "share_of_atoms": 0.6, "formation_energy_eV_per_atom": -0.937, "structure_is_from": "the Materials Project"}, {"formula": "LaSn", "space_group": "Cmcm", "share_of_atoms": 0.4, "formation_energy_eV_per_atom": -0.919, "structure_is_from": "the Materials Project"}], "energy_above_that_mixture_meV_per_atom": 46}, "notes_on_the_results": {"notes": ["No lower state came from starting with parallel or opposed spins."]}, "run_times": {"relaxation_and_ground_state": ["The learned potential PET-MAD, first guess at the structure, which DFT may not use (10 atoms): 10 s on 4 vCPUs (AMD EPYC).", "r²SCAN single point, 4 runs (10 atoms): from 10 s (36 k-points, spin-polarised) to 11 s (162 k-points, light settings) on 4 vCPUs (AMD EPYC), summing to 42 s.", "r²SCAN single point, 9 runs: from 8 s (10 atoms, 135 k-points, spin-polarised, light settings) to 20 s (20 atoms, 64 k-points, spin-polarised, light settings) on 16 vCPUs (AMD EPYC), summing to 2.2 min.", "r²SCAN relaxation (10 atoms, 180 k-points, 7 steps): 25 s on 16 vCPUs (AMD EPYC).", "r²SCAN single point with band energies (10 atoms, 200 k-points, bands at 277 k-points): 27 s on 16 vCPUs (AMD EPYC).", "r²SCAN single point with density of states (10 atoms, 100 k-points, 800-point k-mesh for the density of states): 18 s on 16 vCPUs (AMD EPYC).", "r²SCAN+SOC single point with density of states (10 atoms, 100 k-points, 800-point k-mesh for the density of states): 61 s on 16 vCPUs (AMD EPYC).", "Together these used 74 vCPU-minutes."]}}